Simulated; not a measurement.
{"formula": "Bi2MgNiO6", "space_group": "P2_1/c", "property": "magnetic ground state among collinear orders", "method": {"name": "r²SCAN+U (U = 2.4 eV on Ni)", "program": "dft", "known_error": "On oxides and halides with a U in our tests, it told rightly whether a magnet has a net moment or is an antiferromagnet in 158 of 184, missed measured ordered moments by 0.3 μB on average, and gave an order to 10 of 11 that really have none. Its competing phases and elements may have used one too. Put on one zero, their energies agreed within 0.13 meV per atom in nine of ten, but about one magnetic run in fifty ended in another state."}, "notes": ["The moments are spins alone, and a site's is that within a sphere whose radius is about 0.4 of its atom's shortest bond.", "A label such as O1 counts that element's sites, in the structure's order.", "The values with spin–orbit coupling rest on a further run, with no atom moved and the spins started along c. All the others leave it out."], "caution": "Some of these results are doubtful; see the notes after them.", "values": {"magnetic_order": "antiferromagnetic", "kind_of_order_is_decided_in_this_method": true, "net_moment_μB_per_formula_unit": 0.0, "site_moments_μB": {"Bi": [0.06, -0.06], "Ni": [1.67, -1.67], "O1": [0.11, -0.11], "O2": [0.04, -0.04]}, "with_spin_orbit": {"sizes_of_spin_moments_μB": {"Ni": 1.67}}, "without_it_on_the_same_k_points": {"sizes_of_spin_moments_μB": {"Ni": 1.67}}, "list_of_orders": [{"order": "the ground state's order (spins opposed in none of the Ni–Ni pairs at 5.34 Å, all at 5.49 Å and none at 5.66 Å)", "energy_meV_per_magnetic_atom": -30}, {"order": "spins opposed in all of the Ni–Ni pairs at 5.34 Å, half at 5.49 Å and none at 5.66 Å", "energy_meV_per_magnetic_atom": -9.5}, {"order": "spins opposed in none of the Ni–Ni pairs at 5.34 Å, half at 5.49 Å and none at 5.66 Å", "energy_meV_per_magnetic_atom": -7.9}, {"order": "spins opposed in none of the Ni–Ni pairs at 5.34 Å, half at 5.49 Å and all at 5.66 Å", "energy_meV_per_magnetic_atom": -7.6}, {"order": "parallel spins", "energy_meV_per_magnetic_atom": 0}]}, "structure": {"cell": {"a": 5.342, "b": 5.672, "c": 9.393, "beta": 124.1}, "sites": [["Bi", "4e", 0.2202, 0.0576, 0.7353], ["Mg", "2a", 0, 0, 0], ["Ni", "2d", 0.5, 0, 0.5], ["O", "4e", 0.1272, 0.1797, 0.4527], ["O", "4e", 0.2372, 0.6944, 0.4229], ["O", "4e", 0.3844, 0.061, 0.2537]], "relaxed_in": "r²SCAN+U (U = 2.4 eV on Ni)", "starting_structure": "a calculated one from the Alexandria database"}, "ground_state": {"method": "r²SCAN+U", "program": "dft", "energy_above_hull_meV_per_atom": 78}, "notes_on_the_results": {"notes": ["By their coarse meshes of k-points, the list's energies can be several meV off.", "Spins are parallel out to 5.34 Å, and opposed in all of the Ni–Ni pairs at 5.49 Å and in all at 5.52 Å. The spins form alternating (001) layers, 3.9 Å apart.", "This is the lowest state found from nine collinear starts. The list's distances and energies, per Ni, are from rougher runs with fewer k-points, on the structure relaxed from parallel spins. With the two compared states relaxed and with the full k-points, this state lies 33 meV per Ni below parallel spins. The list leaves out further states, from −5.3 up.", "The electrons with a U may settle in several states, and this is the lowest that a search found in this cell.", "The crystal comes out as a metal with its U, which suits insulators: a U favours moments, and an order of charges or orbitals that would open a gap can be missed."]}}